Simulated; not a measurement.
{"formula": "Mg2IrSn2", "space_group": "C2/m", "property": "Mössbauer parameters", "of": {"nucleus": "193Ir"}, "method": {"name": "r²SCAN", "program": "dft", "known_error": "These runs use's own PAW data, which differ from the ground state's."}, "notes": ["Spin–orbit coupling is left out, which can move the gradients at and beside Ir and Sn. In our tests it moved some heavy elements' by next to nothing, and Bi's in Bi₂Se₃ by over half.", "The remaining notes are on the crystal's structure and ground state.", "r²SCAN puts grey tin, the reference for Sn, about 0.1 eV per atom too far below white tin, the metal (against the real difference in Mehl et al., arXiv:2010.07168). So a metal's formation energy can be about 0.1 eV too high for each Sn atom, as our fit to measured intermetallics also finds, with a wide scatter. That changes its energy above the hull only where elemental Sn is a competing phase."], "values": {"sites": {"Ir": {"isomer_shift_mm_per_s": 0.2, "quadrupole_splitting_mm_per_s": -1.93, "Vzz_1e21_V_per_m2": -11.9, "asymmetry": 0.59, "Vzz_axis": "towards a neighbouring Sn"}}}, "structure": {"cell": {"a": 9.914, "b": 4.122, "c": 11.347, "beta": 111.45}, "sites": [["Mg", "4i", 0.0229, 0, 0.1904], ["Mg", "4i", 0.1921, 0, 0.6522], ["Ir", "4i", 0.3029, 0, 0.1809], ["Sn", "4i", 0.3412, 0, 0.9539], ["Sn", "4i", 0.4575, 0, 0.6077]], "relaxed_in": "r²SCAN", "starting_structure": "a guess, made by putting other elements into a known structure and scaling its cell"}, "ground_state": {"method": "r²SCAN", "program": "dft", "energy_above_hull_meV_per_atom": 73, "magnetic_order": "none"}, "notes_on_the_results": {"notes": ["The parameters are for atoms at rest. Velocities are for the γ ray of 73 keV. The splitting has the sign of eQVzz, for the ground level's tabulated quadrupole moment Q of +751 mb (Stone, IAEA, INDC(NDS)-0833, 2021).", "By Löwdin's projections in the DFT code, Ir's d orbitals hold 8.48 electrons, and dxy + dx²−y² − (dxz + dyz)/2 − dz² is +0.13, with z along the axis of Vzz. These counts move charge from anions to cations, so they compare only between sites with like neighbours, and to about 0.03 electron. A positive imbalance makes Vzz more positive, but uneven p orbitals, which aren't counted, often outweigh it.", "The isomer shift is against Ir metal, from the density at the nucleus by a straight line that is fitted to the measured shifts of 7 sites. So few sites make the known error itself unsure, and five of them are complex ions, which we calculated in salts of our own choice."]}, "run_times": {"this_property": ["r²SCAN single point with electric field gradients (10 atoms, 1,920 k-points): 44 s on 16 vCPUs (Intel Xeon).", "r²SCAN single point with electric field gradients on a coarser k-mesh as a check (10 atoms, 972 k-points): 2.2 min on 4 vCPUs (Intel Xeon).", "r²SCAN single point (10 atoms, 432 k-points): 15 s on 16 vCPUs (AMD EPYC).", "Together these used 25 vCPU-minutes."]}}